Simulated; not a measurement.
{"formula": "MoNiPt14", "space_group": "P4/mmm", "property": "orbital make-up of the electronic states", "method": {"name": "r²SCAN, with Löwdin's projections of the states", "program": "our DFT code", "known_error": "In our tests on 61 crystals, our DFT code and VASP agreed within 0.05 eV on a centre and 1 point on a share nine times in ten, but another choice of orbitals often changes a share by 10 to 60% of itself, and typically moves a centre by 0.1 eV, or by 0.3 for an early metal's d and 0.7 for a metal's p."}, "notes": ["Our DFT code projects the states on free atoms' orbitals, made orthogonal by Löwdin's method, and our own script averages over energy, so counts and shares are approximate.", "A shell's centre is the mean energy of the middle 80% of its filled states, over all its element's atoms, and its marks are the means around their 10% and 90% points. Its count includes its share of the bonds, so a formally empty shell has one too.", "Energies are from the Fermi level, and states are counted down to −12 eV, or −17 for Mo 4d. A shell may have gaps between its marks, so its centre is a mean and needn't be a level. Weight in a distant band can pull a mark far out, and the centre too.", "Densities of states are of both spins, and are converged to about 5%, except beside narrow peaks and in dips. Those at the Fermi level are averaged over about 0.1 eV, so beside a steep edge they take in its tail.", "The rest of the states lies in shells that aren't named, such as most elements' outer s, or in no orbital, as between the atoms. Most metals' empty p shells aren't projected on, so their neighbours' counts and shares take in part of that weight.", "These states are calculated without spin–orbit coupling, which would split Pt 5d.", "The remaining notes are on the crystal's structure and ground state.", "r²SCAN can give a metal moments that are too large, or that the real one lacks, and can choose the wrong order."], "values": {"filled_shells": {"Mo 4d": {"electrons_per_atom": 5.0, "centre_eV": -3.63, "lower_mark_eV": -6.6, "upper_mark_eV": -0.6}, "Ni 3d": {"electrons_per_atom": 8.7, "centre_eV": -2.12, "lower_mark_eV": -4.3, "upper_mark_eV": -0.5}, "Pt 5d": {"electrons_per_atom": 8.9, "centre_eV": -3.54, "lower_mark_eV": -6.2, "upper_mark_eV": -0.8}}, "states_at_the_fermi_level_per_eV_per_atom": 1.14, "mean_states_per_eV_per_atom_in_ranges_from_the_fermi_level": {"−1.5 to 0 eV": 1.2, "−0.3 to 0 eV": 1.29, "0 to 0.3 eV": 0.98, "0 to 1.5 eV": 0.67}, "shares_at_the_fermi_level_percent": {"Pt 5d": 82, "Mo 4d": 6, "Ni 3d": 6, "the rest": 6}, "states_at_the_fermi_level_per_eV_per_atom_of_its_element": {"Mo 4d": 1.08, "Ni 3d": 1.06, "Pt 5d": 1.07}}, "structure": {"cell": {"a": 5.529, "c": 7.869}, "sites": [["Mo", "1a", 0, 0, 0], ["Ni", "1c", 0.5, 0.5, 0], ["Pt", "1b", 0, 0, 0.5], ["Pt", "1d", 0.5, 0.5, 0.5], ["Pt", "2e", 0, 0.5, 0.5], ["Pt", "2f", 0, 0.5, 0], ["Pt", "8r", 0.25, 0.25, 0.2411]], "relaxed_in": "r²SCAN", "starting_structure": "a calculated one from the Alexandria database"}, "ground_state": {"method": "r²SCAN", "program": "our DFT code", "energy_above_hull_meV_per_atom": 21, "magnetic_order": "antiferromagnetic"}, "notes_on_the_results": {"notes": ["Within 1.5 eV of the Fermi level the density of states, per eV and atom and averaged over about 0.1 eV, is highest (1.32) at the lower end of that range. Within 1.5 eV of the Fermi level it is lowest (0.38) at the upper end of that range."]}, "run_times": {"this_property": ["Our DFT code, r²SCAN single point with density of states (32 atoms, 147 k-points, 720-point k-mesh for the density of states, spin-polarised): 1.8 min on 16 vCPUs (AMD EPYC)."]}}